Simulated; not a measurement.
{"formula": "K2NaLuP2", "space_group": "Ibam", "property": "spin–orbit splittings at the band edges", "method": {"name": "r²SCAN with spin–orbit coupling", "program": "dft", "known_error": "In our tests on 11 semiconductors with no atom heavier than tellurium, r²SCAN's split-off energies were typically 5% under the measured ones (in Carrier and Wei, arXiv:cond-mat/0403409), while its gaps are usually too narrow, and its spin splittings have had only one test against measurement (Sakano et al., arXiv:1205.3005)."}, "notes": ["The bands, and so the gap, were made self-consistent with spin–orbit coupling, with no atom moved.", "The crystal has an inversion, which with time reversal keeps every level twofold, so no band's spins are split.", "Coordinates of k are in the reciprocal axes of the conventional cell.", "The remaining notes are on the crystal's structure and ground state.", "The gap in r²SCAN+rVV10 is typically 20 to 30% too narrow, by our tests."], "values": {"r²SCAN_gap_without_the_coupling_eV": 1.93, "r²SCAN_gap_with_the_coupling_eV": 1.93, "valence_top_at": "near k = (0.5, 0, 0)", "conduction_bottom_at": "zone-boundary point k = (0, 1, 0)", "valence_spin_splitting_meV": 0, "valence_spin_splitting_coefficient_α_eV_Å": 0, "conduction_spin_splitting_meV": 0, "conduction_spin_splitting_coefficient_α_eV_Å": 0}, "structure": {"cell": {"a": 6.813, "b": 14.737, "c": 6.783}, "sites": [["K", "8j", 0.2081, 0.1827, 0], ["Na", "4a", 0, 0, 0.25], ["Lu", "4b", 0.5, 0, 0.25], ["P", "8j", 0.22, 0.4032, 0]], "relaxed_in": "r²SCAN+rVV10", "starting_structure": "a guess, made by putting other elements into another crystal's structure, and relaxing or resizing it with learned potentials"}, "ground_state": {"method": "r²SCAN+rVV10", "program": "dft", "energy_above_hull_meV_per_atom": 1, "magnetic_order": "none"}, "notes_on_the_results": {"notes": ["Without the coupling, neither edge is a threefold level that lies clear of the other bands, so no split-off energy is given."]}, "run_times": {"this_property": ["r²SCAN single point, 2 runs (12 atoms): 9 s (32 k-points) and 31 s (128 k-points) on 4 vCPUs (Intel Xeon).", "r²SCAN single point with band energies (12 atoms, 32 k-points, bands at 61 k-points): 22 s on 16 vCPUs (Intel Xeon).", "r²SCAN single point with band energies (12 atoms, 32 k-points, bands at 34 k-points): 19 s on 4 vCPUs (Intel Xeon).", "r²SCAN+SOC single point with band energies (12 atoms, 32 k-points, with a search for the band edges over many further k-points): 25 s on 16 vCPUs (Intel Xeon).", "Together these used 16 vCPU-minutes."]}}